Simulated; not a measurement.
{"formula": "Rb2SrP2O7", "space_group": "C2/c", "property": "Seebeck coefficient against doping and temperature", "of": {"carriers": "electrons"}, "method": {"name": "Boltzmann equation at a constant relaxation time, on HSE06's bands with spin–orbit coupling, as our own script fitted them to its levels and r²SCAN's", "program": "The DFT code and BoltzTraP2 26.3.1", "known_error": "In our only tests with gaps over 1 eV in r²SCAN, on three oxides and TiCoSb, whose gaps reach 2.2 eV, it fell short of all 14 measured coefficients, typically by a third. Our checks add no k-points between the lines that a note describes, so a value can occasionally be off by several times what they show, above all where many bands cross near an edge, as in a supercell."}, "notes": ["Each mass is that of one parabolic band with as many electrons and the same conductivity or Seebeck coefficient.", "The values without an axis are for grains of all orientations side by side. In so low a symmetry the axes are the conductivity's principal ones, which are found anew at each doping and temperature.", "While one sign of carrier conducts, the coefficient depends on how the relaxation time changes with energy, and not on its length. The second set of values has scattering in proportion to the density of states, which in doped crystals missed measurements by more, nearly always falling short, and sometimes had the wrong sign.", "The highest power factor is sought among the dopings of 10¹⁷ to 10²¹ per cm³ that give the coefficient the carriers' own sign, and leave the Fermi level within 0.5 eV of the gap.", "Doping only moves the Fermi level in the static crystal's bands, which is crude at 10²¹ per cm³. Phonon drag and polarons are left out, and whether the crystal can be so doped or so heated isn't calculated.", "The remaining notes are on the crystal's structure and ground state.", "The gap in r²SCAN is typically 20 to 30% too narrow, by our tests."], "caution": "Some of these results are doubtful; see the notes after them.", "values": {"net_doping_per_cm3": [1e+18, 1e+19, 1e+20, 1e+21], "seebeck_coefficient_microvolt_per_K": {"300 K": [-398, -208, -65, null], "600 K": [-488, -292, -120, null], "900 K": [-541, -344, -160, null]}, "seebeck_coefficient_with_scattering_by_density_of_states_microvolt_per_K": {"300 K": [-354, -168, -43, null], "600 K": [-442, -248, -85, null], "900 K": [-493, -297, -120, null]}, "seebeck_coefficient_by_axis_microvolt_per_K": {"best conducting": {"300 K": [-398, -208, -66, null], "600 K": [-488, -292, -120, null], "900 K": [-540, -344, -160, null]}, "second": {"300 K": [-398, -208, -65, null], "600 K": [-488, -292, -120, null], "900 K": [-541, -344, -161, null]}, "third": {"300 K": [-398, -208, -65, null], "600 K": [-488, -292, -119, null], "900 K": [-541, -344, -161, null]}}, "conductivity_over_relaxation_time_1e18_per_ohm_m_s": {"300 K": [0.059, 0.58, 5.6, null], "600 K": [0.057, 0.57, 5.6, null], "900 K": [0.056, 0.56, 5.5, null]}, "conductivity_over_relaxation_time_by_axis_1e18_per_ohm_m_s": {"best conducting": {"300 K": [0.062, 0.62, 6.0, null], "600 K": [0.061, 0.6, 5.9, null], "900 K": [0.059, 0.59, 5.8, null]}, "second": {"300 K": [0.057, 0.57, 5.5, null], "600 K": [0.056, 0.56, 5.5, null], "900 K": [0.055, 0.55, 5.4, null]}, "third": {"300 K": [0.056, 0.56, 5.4, null], "600 K": [0.055, 0.55, 5.4, null], "900 K": [0.054, 0.54, 5.3, null]}}, "fermi_level_above_the_conduction_band_bottom_eV": {"300 K": [-0.05, 0.02, 0.16, null], "600 K": [-0.16, -0.04, 0.15, null], "900 K": [-0.29, -0.11, 0.12, null]}, "conductivity_mass_in_electron_masses": {"300 K": [0.48, 0.48, 0.5, null], "600 K": [0.49, 0.49, 0.51, null], "900 K": [0.5, 0.5, 0.52, null]}, "seebeck_mass_in_electron_masses": {"300 K": [0.48, 0.48, 0.48, null], "600 K": [0.48, 0.48, 0.48, null], "900 K": [0.48, 0.48, 0.48, null]}, "highest_power_factor_over_relaxation_time_1e10_W_per_m_K2_s": {"300 K": 2.9, "600 K": 8.0, "900 K": 14}, "doping_at_that_power_factor_per_cm3": {"300 K": 3e+19, "600 K": 8e+19, "900 K": 1e+20}, "seebeck_coefficient_at_that_power_factor_microvolt_per_K": {"300 K": -130, "600 K": -132, "900 K": -137}, "gap_of_these_bands_eV": 6.59}, "structure": {"cell": {"a": 10.293, "b": 5.884, "c": 13.477, "beta": 107.02}, "sites": [["Rb", "8f", 0.149, 0.2182, 0.6664], ["Sr", "4c", 0.25, 0.25, 0], ["P", "8f", 0.0268, 0.2743, 0.3648], ["O", "4e", 0, 0.1575, 0.25], ["O", "8f", 0.1007, 0.5023, 0.8643], ["O", "8f", 0.115, 0.3058, 0.1234], ["O", "8f", 0.1103, 0.0943, 0.4357]], "relaxed_in": "r²SCAN", "starting_structure": "a measured one from the Crystallography Open Database"}, "ground_state": {"method": "r²SCAN", "program": "dft", "energy_above_hull_meV_per_atom": 0, "magnetic_order": "none"}, "notes_on_the_results": {"notes": ["The bands are r²SCAN's, corrected by a fit to HSE06's own levels at 36 k-points. Near the edges the fit misses a point that is left out of it by about 1 meV, on average.", "The bands have a gap of 6.59 eV, against a gap of 5.53 eV in r²SCAN with spin–orbit coupling.", "The sums count the calculated bands' states within 1.2 eV of the band edges, with BoltzTraP2's limit on the Fermi function's argument (fd._FD_XMAX) set to 60. For the second set, our script finds the mean squared velocity at each energy in bins of 0.005 meV, on up to eight randomly shifted k-meshes.", "BoltzTraP2 interpolated the bands from 897 k-points that symmetry leaves distinct, and misses further points near the edges by about 1 meV. The crystal's lattice planes lie up to 12.9 Å apart, so each k-point near a band edge was put on a line of 16 across the zone, at right angles to those planes. As a check, the sums were repeated with lines of half as many, and with a Fourier series that is smoother from one line to the next, each time with other random shifts. That changes the given tables of Seebeck coefficients and conductivities by 4% or less, with a coefficient's size taken as at least 86 μV/K and at most 500.", "A null Seebeck coefficient at one doping is where the Fermi level would lie over 0.5 eV beyond the gap, which wasn't calculated."]}, "run_times": {"this_property": ["r²SCAN+SOC single point with band energies, 4 runs (24 atoms, 30 k-points): from 24 s (bands at 5 k-points) to 90 s (bands at 65 k-points) on 16 vCPUs (Intel Xeon), summing to 3.1 min.", "Gaussian-process model of a hybrid's correction to the bands, 3 runs: 1 to 2 s each on 4 vCPUs (AMD EPYC), summing to 4 s.", "HSE06+SOC single point with band energies, 3 runs (24 atoms, 15 k-points, light settings): from 98 s (bands at 9 k-points) to 3.1 min (bands at 12 k-points) on 32 vCPUs (Intel Xeon), summing to 7.0 min.", "r²SCAN+SOC single point with band energies, 9 runs (24 atoms, 30 k-points): from 67 s (bands at 91 k-points) to 6.0 min (bands at 92 k-points) on 16 vCPUs (Intel Xeon), summing to 27 min.", "BoltzTraP2, band interpolation and Boltzmann transport, 3 runs (24 atoms, 14 bands): from 27 s (453 irreducible k-points) to 47 s (897 irreducible k-points) on 4 vCPUs (AMD EPYC), summing to 1.9 min.", "Together these used 12 vCPU-hours."]}}